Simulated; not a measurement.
{"series": "Impurities in place of the oxide's cation in the middle of the oxide, in a stack of monoclinic HfO₂(001) between TiN(111) electrodes, by the element", "what_changes": "the element", "about": "These values are gathered from the members' own records, and the series may have further members that aren't given here. A pair of members is compared in the methods that have both. The methods disagree on it if two put it in opposite orders, each by more than any stated margin, and it's otherwise too close to tell if one is within that margin. Signs are counted likewise. A percentage is null where the mean size is within the margin. Agreement between methods doesn't show that they're right.", "quantities": [{"quantity": "the formation energy at the electrode's Fermi level, with atoms from their elements, in eV", "methods_and_checks": ["Plane-wave PAW DFT, with waves that fade out about a cutoff of 510 eV and end at 561, a shifted 2×2×1 k-mesh and 0.2 eV of Gaussian smearing, extrapolated to none. The meta-GGA r²SCAN relaxed all the atoms, and so did the screened hybrid HSE06 for a defect that was put over 3.5 Å into the oxide. The other values, with the meta-GGA LAK's and the GGA PBEsol's, are single points on r²SCAN's structures. Each functional's last run had a search for lower electronic states, and a free spin unless a note says otherwise. A hybrid gives the oxide the widest gap of these, and is the least suited to the metal. Against 10 measured barriers for electrons, in stacks with stoichiometric interfaces, HSE06 was 1.34 eV off on average (42% of their size), mostly too low. That failed our check, as it did no better between like cases than predicting no change. Against 8 measured barriers for electrons, in stacks with oxidised interfaces, HSE06 was 0.80 eV off on average (25% of their size), mostly too low. That failed our check, as it did no better between like cases than predicting no change. A defect's shift of the barrier had the measured sign in 9 of 9 cases in HSE06, as a median over sites, though 7 of those medians were under 0.1 eV. No formation energy or size of a shift was checked. The cell is neutral, so any charge on the defect comes from the electrodes, whose Fermi level sets it. Every value is for this cell's 6.3 × 10¹³ defects per cm², with no correction to a lone defect. Inside the oxide that density favours smaller charges, lowers a positive defect's levels and raises a negative one's. No value has vibrations or temperature. The site lies 7.7 Å from the electrode's outer plane at interface 2, in the monoclinic HfO₂, where Hf271 had seven O."], "members": [{"member": "Al", "LAK": 1.68, "r²SCAN": 1.76}, {"member": "La", "LAK": 0.84, "r²SCAN": 0.56}], "agreement": {"margin": 0.05, "r²SCAN against LAK": {"on_each_member's_sign": {"agree": 2, "disagree": 0}, "on_each_pair's_order": {"agree": 1, "disagree": 0}, "mean_difference": -0.1, "mean_absolute_difference_as_percent_of_the_mean_size": 14.3, "mean_absolute_difference_in_changes_between_members_as_percent_of_their_mean_size": 42.9}}}]}